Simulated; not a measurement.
{"formula": "SrLaScO4", "space_group": "Cmc2_1", "property": "piezoelectric response", "method": {"name": "r²SCAN, from the Berry phases and stresses of strained cells, the Born charges and the vibrations at Γ, at 0 K", "program": "dft", "known_error": "In our tests of r²SCAN on three crystals like wurtzite, d₃₃ was 2 to 20% from the measured one, and a soft crystal's coefficients, or those whose electrons' and atoms' parts largely cancel, can be much further off."}, "notes": ["The remaining notes are on the crystal's structure and ground state.", "The gap in r²SCAN is typically 20 to 30% too narrow, by our tests."], "caution": "Some of these results are doubtful; see the notes after them.", "values": {"largest_longitudinal_e_C_per_m2": null, "largest_longitudinal_d_pC_per_N": null, "largest_shear_d_pC_per_N": null, "size_of_hydrostatic_d_pC_per_N": null, "largest_longitudinal_g_mV_m_per_N": null, "largest_thickness_coupling_k2_percent": null, "largest_shear_thickness_coupling_k2_percent": null, "largest_clamped_film_e31f_C_per_m2": null, "largest_harvesting_figure_GPa": null, "e_C_per_m2": null, "d_pC_per_N": null}, "structure": {"cell": {"a": 5.686, "b": 12.434, "c": 5.841}, "sites": [["Sr", "4a", 0, 0.1052, 0], ["La", "4a", 0, 0.3916, 0.0285], ["Sc", "4a", 0, 0.2463, 0.5162], ["O", "4a", 0, 0.0832, 0.5735], ["O", "4a", 0, 0.4274, 0.4333], ["O", "8b", 0.2462, 0.2704, 0.7685]], "relaxed_in": "r²SCAN", "starting_structure": "a calculated one from the Materials Project"}, "ground_state": {"method": "r²SCAN", "program": "dft", "energy_above_hull_meV_per_atom": 33, "magnetic_order": "none"}, "notes_on_the_results": {"notes": ["No reliable coefficients were found. A vibration at Γ is imaginary, at 117i cm⁻¹, so in r²SCAN the crystal would distort, unless zero-point motion or heat holds it. The response to a strain is given only at a minimum. That vibration's kinetic energy is 74% O and 23% La. Moving the atoms along the vibration at 117i cm⁻¹ would lower the space group to Cc."]}, "run_times": {"this_property": ["r²SCAN DFPT Γ-point phonons, permittivity and Born charges with their ground state (14 atoms, 48 k-points, further k-points of its own for the field's response): 39 s on 16 vCPUs (Intel Xeon)."]}}